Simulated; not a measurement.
{"formula": "Na2AgPbCl6", "space_group": "R3", "property": "relaxed structure and formation energy", "method": {"name": "r²SCAN+rVV10", "program": "dft"}, "notes": ["A learned potential took the relaxation's first steps, and DFT finished it. No distortion of lower symmetry was looked for, except any that an order of spins or orbitals brings, so the crystal may be unstable against one.", "The values with spin–orbit coupling rest on a further run, with no atom moved. All the others leave it out. In our tests on four compounds of Pb, formation energies lay 0.12 eV per atom below measured enthalpies on average without the coupling, and 0.03 below with it.", "The hull is built from a list of measured and predicted phases of these elements, in the same method. Most of those were relaxed by a learned potential and then loosely by DFT, which in a few left the potential's cell as it was.", "In our tests the cohesive energies of 22 transition metals missed by 0.4 eV per atom on average, and a compound carries its elements' errors in proportion.", "Without spin–orbit coupling, which lowers free atoms of Tl, Pb, Bi and Po, the cohesive energy is too high.", "The states at the Fermi level are averaged over about 0.1 eV.", "A label such as Na1 counts that element's sites, in the structure's order.", "The formation energy is relative to bcc Na, fcc Ag, fcc Pb and Cl₂ molecules.", "Our list of phases has no other structure of this formula, so none was compared."], "caution": "Some of these results are doubtful; see the notes after them.", "values": {"formation_energy_eV_per_atom": -1.423, "energy_above_hull_meV_per_atom": 48, "cohesive_energy_eV_per_atom": 3.06, "band_gap_eV": 0.0, "states_at_fermi_level_per_eV_per_atom": 0.26, "unenhanced_sommerfeld_coefficient_mJ_per_K2_per_mol_of_atoms": 0.61, "density_g_per_cm3": 3.73, "volume_Å3_per_atom": 25.51, "magnetic_order": "none", "formation_energy_with_spin_orbit_eV_per_atom": -1.395, "band_gap_with_spin_orbit_eV": 0.0, "states_at_fermi_level_with_spin_orbit_per_eV_per_atom": 0.26, "dimensions_of_bonding": 3, "is_polar": true, "nearest_neighbours_Å": {"Ag–Cl": 2.62, "Pb–Cl": 2.74, "Na–Cl": 2.75}, "neighbours": {"Na1": "6 Cl (3 at 2.75 and 3 at 2.87 Å) [NaCl₆ octahedron, angles 81 to 104°]", "Na2": "6 Cl (3 at 2.76 and 3 at 2.87 Å) [NaCl₆ octahedron, angles 77 to 102°]", "Ag": "6 Cl (3 at 2.62 and 3 at 2.66 Å) [AgCl₆ octahedron, angles 84 to 95°]", "Pb": "6 Cl (3 at 2.74 and 3 at 2.79 Å) [PbCl₆ octahedron, angles 84 to 95°]", "Cl1": "1 Ag at 2.62 Å, 2 Na at 2.76 and 2.87 Å and 1 Pb at 2.79 Å", "Cl2": "1 Ag at 2.66 Å, 1 Pb at 2.74 Å and 2 Na at 2.75 and 2.87 Å"}, "shortest_distances_of_other_pairs_Å": {"Na–Pb": 3.66, "Na–Ag": 3.67}, "lowest_mixture_of_other_formulas": [{"formula": "NaAgCl3", "space_group": "P2_1/c", "share_of_atoms": 0.5, "formation_energy_eV_per_atom": -1.205, "structure_is_by_analogy": true}, {"formula": "PbCl2", "space_group": "Pnma", "share_of_atoms": 0.3, "formation_energy_eV_per_atom": -1.464, "structure_is_from": "the Materials Project"}, {"formula": "NaCl", "space_group": "Fm-3m", "share_of_atoms": 0.2, "formation_energy_eV_per_atom": -2.147, "structure_is_from": "the Materials Project"}], "energy_above_that_mixture_meV_per_atom": 48}, "structure": {"cell": {"a": 6.866, "c": 18.749}, "sites": [["Na", "3a", 0, 0, 0], ["Na", "3a", 0, 0, 0.4992], ["Ag", "3a", 0, 0, 0.6949], ["Pb", "3a", 0, 0, 0.195], ["Cl", "9b", 0.0311, 0.3409, 0.7677], ["Cl", "9b", 0.042, 0.6843, 0.2723]], "relaxed_in": "r²SCAN+rVV10", "before_relaxation": {"source": "a calculated one from the Alexandria database", "space_group": "R3", "cell": {"a": 7.016, "c": 19.045}, "sites": [["Na", "3a", 0, 0, 0], ["Na", "3a", 0, 0, 0.4992], ["Ag", "3a", 0, 0, 0.697], ["Pb", "3a", 0, 0, 0.1969], ["Cl", "9b", 0.037, 0.3423, 0.7698], ["Cl", "9b", 0.0472, 0.6897, 0.2739]]}}, "notes_on_the_results": {"notes": ["Through its 6 Cl, Na1 shares a face with 1 Pb, edges with 3 Ag, and corners with 6 Na (Na–Cl–Na 127 to 128°) and 3 Pb. Through its 6 Cl, Na2 shares a face with 1 Ag, edges with 3 Pb, and corners with 6 Na (Na–Cl–Na 127 to 128°) and 3 Ag. Through its 6 Cl, Ag shares a face with 1 Na, edges with 3 Na, and corners with 3 Na and 6 Pb. Through its 6 Cl, Pb shares a face with 1 Na, edges with 3 Na, and corners with 3 Na and 6 Ag.", "No lower state came from starting with parallel or opposed spins.", "In our runs, under 1% of the halogen-rich crystals that began from a measured structure were metals without moments. So the real crystal may distort, split its valences or take moments, and have a gap, though HSE06 seldom opened one in such a metal's own structure."], "on_the_method": {"known_error": "On compounds with a large volume per atom in our tests, it missed measured formation enthalpies by 0.06 eV per atom and volumes by 1.7% on average. Its competing phases and elements may have used any of our builds. Put on one zero, their energies agreed within 0.13 meV per atom in nine of ten, but about one magnetic run in fifty ended in another state."}}, "run_times": {"relaxation_and_ground_state": ["The learned potential PET-MAD, first guess at the structure, which DFT may not use (10 atoms): 9 s on 4 vCPUs (AMD EPYC).", "r²SCAN+rVV10 single point, 3 runs (10 atoms): from 10 s (5×5×5 k-mesh, light settings) to 13 s (50 k-points, spin-polarised) on 4 vCPUs (Intel Xeon), summing to 33 s.", "r²SCAN+rVV10 single point, 7 runs: from 5 s to 38 s (both of those: 20 atoms, 64 k-points, spin-polarised, light settings) on 16 vCPUs, summing to 1.7 min.", "r²SCAN+rVV10 relaxation (10 atoms, 162 k-points, 5 steps): 14 s on 16 vCPUs (Intel Xeon).", "r²SCAN+rVV10 single point with band energies (10 atoms, 6×6×6 k-mesh, bands at 172 k-points): 13 s on 16 vCPUs (Intel Xeon).", "r²SCAN+rVV10 single point with density of states (10 atoms, 98 k-points, 784-point k-mesh for the density of states): 28 s on 16 vCPUs (Intel Xeon).", "r²SCAN+rVV10+SOC single point with density of states (10 atoms, 98 k-points, 784-point k-mesh for the density of states): 77 s on 16 vCPUs (Intel Xeon).", "Together these used 65 vCPU-minutes."]}}